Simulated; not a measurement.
{"formula": "Pd2O3", "space_group": "Cmmm", "property": "optical response and colour of a metal", "method": {"name": "r²SCAN", "program": "dft", "known_error": "In our tests on 21 metals, its reflectance near 633 nm missed the measured one by 4 percentage points in the median, but by 19 to 28 in copper, TiN and AuAl₂, and in an earlier test by 38 in VN."}, "notes": ["The spectrum is that of independent particles, without local fields or spin–orbit coupling. The free electrons' damping isn't calculated, but taken as 0.1 eV. The transitions between bands are smeared by 0.1 eV, and their lifetimes, which would smooth peaks and dips, are left out.", "A reflectance is a flat surface's at normal incidence, and the colour is that of its mirror reflection in daylight. They and ε are means over polarisations. The film is free-standing and has that mean ε, and the sunlight is AM1.5G. The sphere is far smaller than the wavelength, and a value for a range is a mean over photon energy. The dip is the lowest clear local minimum from 390 to 750 nm, and its place is only rough.", "These are the figures of the magnetic order that is given, and can change much with that order. The plasma energy and colour can be far off if the moments are false.", "The lowest plasmon is taken as the first energy at which ε₁ rises through zero with an ε₂ under 2, or under 5 if that zero is sharp. The strongest peak of energy loss can lie far higher.", "The remaining notes are on the crystal's structure and ground state.", "Without a U, r²SCAN can turn an insulating oxide or halide with moments into a metal.", "r²SCAN can give a metal moments that are too large, or that the real one lacks, and can choose the wrong order."], "caution": "The crystal's structure or ground state is in some doubt; see the notes after the results.", "values": {"unscreened_plasma_energy_of_free_electrons_eV": 2.01, "least_unscreened_plasma_energy_over_polarisations_eV": 1.46, "polarisation_of_plasmon_and_onset": "along a", "lowest_plasmon_eV": 6.45, "interband_onset_eV": null, "reflectance_percent": {"450 nm": 39, "550 nm": 43, "633 nm": 49, "650 nm": 51}, "permittivity_at_633_nm": {"ε1": 1.7, "ε2": 17}, "dip_in_reflectance": {"wavelength_nm": 460, "reflectance_percent": 39}, "interband_ε2": {"0.5 eV": 12, "0.75 eV": 16, "1 eV": 12, "1.25 eV": 14, "1.5 eV": 15, "2 eV": 16, "3 eV": 12, "5 eV": 5.5}, "colour_CIELAB": {"L*": 72, "a*": 1, "b*": 4, "C*": 4}, "sunlight_absorbed_by_an_opaque_piece_percent": 55, "daylight_through_a_10_nm_film_percent": 32, "width_of_hyperbolic_range_eV": 0.0, "absorption_of_a_small_sphere_in_water_um2_per_um3": {"400 to 700 nm": 17, "700 to 1350 nm": 4.3}, "mean_interband_ε2_from_800_to_2500_nm": 14}, "structure": {"cell": {"a": 7.366, "b": 10.049, "c": 3.07}, "sites": [["Pd", "2a", 0, 0, 0], ["Pd", "2b", 0.5, 0, 0], ["Pd", "4f", 0.25, 0.25, 0.5], ["O", "4j", 0, 0.1411, 0.5], ["O", "8p", 0.1993, 0.3716, 0]], "relaxed_in": "r²SCAN", "starting_structure": "a calculated one from the Open Quantum Materials Database"}, "ground_state": {"method": "r²SCAN", "program": "dft", "energy_above_hull_meV_per_atom": 0, "magnetic_order": "ferromagnetic", "kind_of_order_is_decided_in_this_method": false}, "notes_on_the_results": {"notes": ["The free electrons' plasma energy is 2.01 eV (2.4 along a, 1.5 along b and 2.0 along c). The plasmon is given for light polarised along a, where the crystal conducts best. That polarisation's ε₁ first rises through zero at 0.53 eV, but with an ε₂ of 19 that is too damped to count as a plasmon. The lowest zero that is sharp, or has little loss, is the plasmon at 6.45 eV. By axis, the lowest plasmons are: 6.45 eV (a zero at 0.53 eV is too damped) along a, none under 8 eV (a zero at 0.29 eV is too damped) along b and none under 8 eV (a zero at 0.51 eV is too damped) along c.", "Up to 8 eV, the mean ε₂ of the transitions between bands has a local peak of 22 at 1.8 eV. For light polarised along a, the ε₂ of the transitions between bands is already over 1 at 0.3 eV, the lowest energy that is looked at, so no onset is given. A clear window, in which it stays under 1 just above the plasmon, is looked for only where the plasmon lies under 5 eV.", "At 633 nm, by axis, ε is −0.16 + 15i along a, 0.76 + 21i along b and 4.5 + 16i along c. Depending on the polarisation, it reflects 49% along a, 54% along b and 46% along c, a contrast of 8 points.", "The absorption of a small sphere of it in water has no strong, clear peak between 0.5 and 5 eV, but rises to 60 μm² per μm³ by 5 eV. The sphere's plasmon needs ε₁ near −3.5 and a small ε₂.", "From 6.36 eV to 7.58 eV, ε₁ is negative for one polarisation and positive for another, and that is the widest of several such stretches. But to count as hyperbolic it has to be larger in size than ε₂ in both, and no such range is 0.05 eV wide. Within that stretch it comes nearest at 7.20 eV, where ε is 0.90 + 2.6i along a, −1.4 + 3.2i along b and −1.3 + 3.2i along c.", "The remaining notes are on the crystal's structure and ground state.", "The magnetic order is undecided, since the lowest states are too close to rank with confidence."]}, "run_times": {"this_property": ["r²SCAN single point with independent-particle optics (10 atoms, 768 k-points, 58 empty bands, k·p interpolation between the k-points, spin-polarised): 36 min on 16 vCPUs (AMD EPYC)."]}}